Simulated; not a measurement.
{"step": "Si–H → H in one of that atom's back bonds, in a cell of charge −1", "site": "a dangling bond on Si, backed by two Si and one O", "place": "0.6 Å into the Si from interface 2, the lower (001) face of Si under HfO₂", "stack": "HfO₂ on Si(001)", "series": ["H that leaves one passivated site, to end in a back bond (at H122, a dangling bond on Si, backed by two Si and one O) in a stack of HfO₂ on Si(001), by the charge", "the step X–H → H in one of that atom's back bonds, in a cell of charge −1 (X is the site's own atom), at the dangling bonds in a stack of HfO₂ on Si(001)"], "model": "The clean cell has 237 atoms and is 10.9 × 10.9 Å in the plane. It repeats 17 Å of Si and 14 Å of amorphous HfO₂, with no vacuum. The cell is a periodic stack of 17 Å of Si(001), at its own r²SCAN lattice in the plane, and 14 Å of amorphous HfO₂, of about 10.0 g/cm³. The channel's two faces have 24 Si–O and 4 Si–H bonds, and 2 Si–Si between their own atoms. The film has just enough oxygen to close every shell. The learned potentials NEP89 and PET-MAD melted the film and cooled it over about 160 ps, with restraints that kept the faces' chosen bonds, the layers and a small dipole, and kept it from crystallising. It was chosen from several such quenches for a clean gap and a weak field in the channel, in r²SCAN. r²SCAN made and undid 24 defects in it, to let it settle, and relaxed its atoms and its period. A real interface has many local structures, and this is only one model.", "method": "Plane-wave PAW DFT in our DFT code, with waves that fade out about a cutoff of 510 eV and end at 561, the one k-point (¼, ¼, ¼) and 0.01 eV of Gaussian smearing. A model of springs sketched routes for this step, with its possible partners and the sides from which they meet. A learned potential followed those, and proposed 2 routes. The meta-GGA r²SCAN took a single point at each one's top, and relaxed the ends of each, with all atoms free in a fixed lattice. It ran a climbing-image nudged elastic band of five inner images on 2 of them, and the one with about the lowest top is given, with a preference for the named bonds and for low ends. The values in the screened hybrid HSE06 and the double range-separated hybrid HISS are single points on r²SCAN's structures. A charge's periodic images are removed by this study's own solution of Komsa and Pasquarello's model for layered dielectrics. A band edge is the bulk's in the same functional, lined up by the potential in its layer. Every functional's start, top and end were solved with a search for lower electronic states. This is one step at one site of one model, and another mechanism can be lower. The energies have no vibrations, tunnelling or temperature.", "known_errors": "Against 10 measured activation energies of H₂'s reaction with dangling bonds and of the H's loss, with zero-point terms, HSE06 was 0.35 eV off on average (16% of their size). That missed our marks, but beat predicting no change between like cases. The others' mean misses were: HISS 0.36 eV (17%), r²SCAN 0.39 eV (18%). At the Si and Ge of a channel, its barriers counted from H₂ in the gas were on average 0.33 eV too low (21%), and its energies to free an H atom 0.48 eV too high (18%). Some of the measured barriers count from H₂ dissolved in the oxide, which could move that first error by 0.1 eV (6%) either way. Those are all in Si, SiGe, SiC or SiO₂, and no other material's, passivant's or step's energy was checked. This stack's HSE06 barrier for holes from Si into amorphous HfO₂, as a mean over its interfaces, is 0.20 eV (8%) under the median of 6 laboratories' measurements, which span 0.6 eV. This stack's HSE06 barrier for electrons from the valence edge of Si into amorphous HfO₂, as a mean over its interfaces, is 0.07 eV (2%) under one laboratory's measurement. In 162 cases drawn at random, a wider search from another seed found a top over 0.1 eV lower in r²SCAN for 11, by up to 1.05 eV (65% of its barrier). In 124 cases, VASP's r²SCAN barrier on the same structures differed by 0.01 eV on average (0.9%).", "notes": ["The hybrids' values are single points on r²SCAN's path.", "In HSE06, HISS and r²SCAN throughout the step a carrier stays in the stack's own bands, or on atoms further from the site, so the reacting atoms have another charge than the cell's, and the energies have no correction."], "conventions": "The reaction energy is the end's less the start's. Each is this route's own local minimum, with the reactants or the products side by side, and their lowest form can lie well under it. Atoms keep their numbers in the clean stack, but for added ones and the site's own H, which follow those, and z runs across the layers. Each near atom is given in one periodic image, so a bond may cross the cell's edge. An IAO charge is an atom's charge in our DFT code's intrinsic atomic orbitals. This thin cell's gap is wider than the bulk's, so it can hold a carrier on atoms that it would leave in a thick layer.", "bonds_in_r²SCAN": {"broken": ["Si4–Si12"], "formed": ["Si12–H238"]}, "barrier_eV": {"HSE06": 2.1, "HISS": 2.29, "r²SCAN": 2.01}, "reverse_barrier_eV": {"HSE06": 0.11, "HISS": 0.17, "r²SCAN": 0.08}, "reaction_energy_eV": {"HSE06": 1.98, "HISS": 2.13, "r²SCAN": 1.93}, "agreement_of_the_functionals": {"spread_of_the_barrier": "0.28 eV, or 13% of HSE06's barrier", "all_give_the_reaction_energy_one_sign": true}, "paths": {"r²SCAN": {"distance_along_it_angstrom": [0.0, 0.42, 0.91, 1.38, 1.83, 2.19, 2.47], "uncorrected_energy_eV": [0.0, 0.07, 0.48, 1.5, 2.01, 1.95, 1.93], "lengths_angstrom": {"Si4–Si12": [2.33, 2.31, 2.3, 2.48, 2.77, 2.97, 3.04], "Si12–H238": [3.18, 3.02, 2.6, 2.16, 1.83, 1.63, 1.6]}}}, "hydrogen's_vibrations_in_r²SCAN": {"moving_atoms_with_all_others_held": ["H238"], "harmonic_modes_per_cm": {"start": [655, 743, 2118], "top": ["143i", 736, 1799], "end": [520, 991, 1679]}, "zero_point_energy_to_add_eV": {"barrier": {"H": -0.061, "D": -0.043}, "reverse_barrier": {"H": -0.041, "D": -0.029}, "reaction_energy": {"H": -0.02, "D": -0.014}}}, "rates": {"about": "Estimates as (kT/h) exp(−barrier/kT), with any zero-point term above, and with no entropy or tunnelling. They are for atoms that already lie as at that end, so the supply of a reactant isn't in them. A barrier under 0.15 eV has none, nor has a path with no top between its ends, or an end that is held or that lies over a dip. The isotope ratio is from the harmonic partition functions of the modes above. An error of 0.1 eV is a factor of 18 at 125 °C, and of 6 at 400 °C.", "forward at 125 °C": {"log10_per_second": {"HSE06": -12.9, "HISS": -15.3, "r²SCAN": -11.8}, "spread_in_decades": 3.5, "rate_over_that_with_D_for_every_moving_H": 1.9}, "forward at 400 °C": {"log10_per_second": {"HSE06": -2.1, "HISS": -3.5, "r²SCAN": -1.4}, "spread_in_decades": 2.1, "rate_over_that_with_D_for_every_moving_H": 1.6}}, "electrons_in_HSE06": {"gap of Si, eV": 1.13, "start": {"iao_charges": {"H238": -0.12, "Si4": 0.68, "Si12": -0.15}, "hirshfeld_spins": {"Si83": 0.03, "Si75": 0.03, "Si80": 0.03, "Si86": 0.03}}, "top": {"iao_charges": {"H238": -0.04, "Si4": 0.46, "Si12": -0.01}, "hirshfeld_spins": {"Si83": 0.03, "Si80": 0.03, "Si75": 0.03, "Si86": 0.03}}, "end": {"iao_charges": {"H238": -0.1, "Si4": 0.46, "Si12": 0.09}, "hirshfeld_spins": {"Si83": 0.03, "Si80": 0.03, "Si86": 0.03, "Si75": 0.03}}}, "ends_in_r²SCAN": {"start": [{"atom": "H238", "bonds_angstrom": {"Si4": 1.491}}, {"atom": "Si4", "bonds_angstrom": {"H238": 1.491, "O117": 1.64, "Si11": 2.32, "Si12": 2.328}, "bond_angles_degrees": [102.5, 105.6, 109.9, 111.0, 112.1, 115.1]}, {"atom": "Si12", "bonds_angstrom": {"Si4": 2.328, "Si18": 2.356, "Si23": 2.357, "Si5": 2.372}, "bond_angles_degrees": [102.9, 107.6, 110.5, 111.4, 111.6, 112.7]}], "end": [{"atom": "H238", "bonds_angstrom": {"Si12": 1.598, "Si4": 1.67}, "bond_angles_degrees": [137.4]}, {"atom": "Si4", "bonds_angstrom": {"O117": 1.663, "H238": 1.67, "Si11": 2.377}, "bond_angles_degrees": [95.1, 99.4, 103.4]}, {"atom": "Si12", "bonds_angstrom": {"H238": 1.598, "Si23": 2.344, "Si18": 2.35, "Si5": 2.368}, "bond_angles_degrees": [92.4, 97.4, 110.2, 114.1, 115.0, 124.7]}]}, "near_atoms_in_r²SCAN_angstrom": {"start": {"H238": [-0.67, -0.91, -0.85], "Si4": [-1.32, -0.23, 0.3], "Si12": [0.22, 1.05, 1.49], "O117": [-2.38, 0.9, -0.24], "Si5": [1.65, 2.27, 0.04], "O116": [2.76, 1.11, -0.45], "O181": [1.05, 0.54, -2.79], "Si23": [1.57, -0.32, 2.84], "Si11": [-2.57, -1.7, 1.58], "O123": [1.11, 2.95, -1.38], "O202": [-1.68, 0.57, -3.04], "Si15": [2.99, -1.65, 1.51], "Hf211": [-0.2, 2.04, -3.22], "O125": [2.05, -3.04, -1.23], "Si18": [-1.16, 2.46, 2.79], "Si1": [-3.55, 2.03, 0.01], "Hf179": [-0.98, -1.23, -3.91], "O197": [0.36, -2.61, -3.35], "Si20": [-1.12, -3.01, 2.89], "O134": [-2.12, -2.53, -2.85], "Si19": [-3.97, -0.3, 2.82], "Si3": [-3.73, -3.26, 0.26], "Si13": [2.82, 3.78, 1.46], "Si31": [2.96, 1.07, 4.15], "O121": [-4.43, -2.78, -1.11], "Si26": [0.16, 3.76, 4.25]}, "top, those over 0.1 Å from the start": {"H238": [0.0, 0.0, 0.0], "Si4": [-1.48, -0.47, -0.11]}, "end, those over 0.1 Å from the start": {"H238": [-0.07, 0.05, 0.43], "Si4": [-1.48, -0.54, -0.25], "Si12": [0.34, 1.11, 1.56], "O117": [-2.3, 0.91, -0.17]}}, "other_routes_in_r²SCAN": ["Its top lies 0.03 eV over the given one's."], "run_times": ["r²SCAN relaxation in our DFT code (237 atoms): 120 s on 16 vCPUs (AMD EPYC).", "r²SCAN single point with a search for lower states in our DFT code, 4 runs (237 atoms): 243 to 1,608 s each on 16 vCPUs (AMD EPYC, Intel Xeon).", "sketches of the reaction's routes from a model of springs: 4 s on 2 vCPUs (AMD EPYC).", "searches for saddles and their ends with a learned potential, and not DFT (237 atoms): 6 s on one shared H100.", "r²SCAN single point in our DFT code, 2 runs (237 atoms): 147 to 282 s each on 16 vCPUs (AMD EPYC, Intel Xeon).", "r²SCAN relaxation of a reaction's end in our DFT code, 4 runs (237 atoms): 328 to 466 s each on 16 vCPUs (AMD EPYC, AMD EPYC 9755, Intel Xeon).", "r²SCAN elastic band in our DFT code, 2 runs (237 atoms): 1,569 to 1,651 s each on 32 vCPUs (AMD EPYC, Intel Xeon).", "HSE06 single point with a search for lower states in our DFT code, 4 runs (237 atoms): 1,717 to 2,864 s each on 32 vCPUs (AMD EPYC, AMD EPYC 9755, Intel Xeon).", "HISS single point with a search for lower states in our DFT code, 3 runs (237 atoms): 1,734 to 5,713 s each on 32 vCPUs (AMD EPYC, Intel Xeon).", "HISS single point with a search for lower states in our DFT code (237 atoms): 79 s on one H100.", "r²SCAN displacements of hydrogen in our DFT code, 3 runs (237 atoms): 426 to 1,925 s each on 16 vCPUs (AMD EPYC, Intel Xeon)."]}